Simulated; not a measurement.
{"property": "XPS core-level shifts at a defect", "host": "wurtzite ZnO", "formula": "ZnO", "space_group": "P6_3mc", "defect": "S on a site of O next to an interstitial Zn", "symbol": "S_O–Zn_i(+2)", "charge": 2, "series": ["Core-level shifts of S in wurtzite ZnO", "Core-level shifts of the host's atoms around a guest on a site of O next to an interstitial Zn in wurtzite ZnO"], "method": "Every value is calculated by DFT, and not measured, in the plane-wave PAW program VASP 6.6.1. The cell has 140 sites, on a lattice from r²SCAN in our DFT code, with one mean-value k-point, a cutoff of 410 eV, a finer grid for the density than usual and the PAW files O, S_GW and Zn. The start is the lowest state of this charge in an earlier search of many sites, shapes and spins, in r²SCAN and HSE06. Its relaxation is in the meta-GGA r²SCAN, as a closed shell. That state's bonds, charges and core levels are used to choose at most three atoms, within 5.5 Å of the defect. On that structure, r²SCAN, the screened hybrid HSE06 and the GGA PBEsol give each one's binding energy as the difference of two total energies (ΔSCF), without and with a whole core hole. Its electron leaves the cell, the valence electrons relax, and the atoms and the other core electrons are held. The hole has no spin, and there is no spin–orbit coupling. Such an energy holds a constant of the PAW file, so only its shift is given, from a reference in the same supercell. Our own code aligns each cell with the perfect one by its far atoms' core levels, and takes out the potential of a charged defect's images, as Kumagai and Oba's point charges (Phys. Rev. B 89, 195205) in the crystal's calculated static permittivity. Bader charges are from critic2, with the smooth valence density summed in the whole density's basins, so they can differ from all-electron ones. The warm-ups start from neutral atoms' density, which in a charged cell draws a harmless warning from VASP's mixer (BRMIX).", "definitions": "A positive shift is to a higher binding energy. It's that between two peaks of one sample, with one Fermi level, in the limit of few defects. A defect that moves the Fermi level also moves all the peaks together, which isn't counted. A charged defect's own potential is counted, with no screening by free carriers or by a nearby defect of the other sign. The initial-state part is from the Kohn–Sham core level in the ground state, and the screening part is the rest, which is negative where the electrons screen the hole better than at the reference. The final state is the one that an SCF with a closed shell reached, and there are no satellites, widths or intensities. Few atoms lie beside a dilute defect, so a shift doesn't show that its peak could be seen. A small v is a vacancy.", "lab_check": "This method missed its lab check, whose mark was a mean miss of 25%. On 36 shifts of a host's atom with one or two known bonds changed, r²SCAN's mean miss was 0.63 eV, or 56% of the measured shifts' mean size (59% in HSE06 and 52% in PBEsol). Of the 34 that were measured at 0.3 eV or more, it gave 33 the right sign and 1 almost no shift, but it gave the smaller shift of Si–H in silicon the wrong sign. All are lines of O, C, Si, Ge or As, so no metal's line was checked, and none was measured at a lone defect in a bulk crystal. They are of the same bond at a surface, at an interface or in a film, where its strain, screening and charge differ. Our shift was too large in 13 of the 14 where our defect was charged (mostly O–H), and too small in 15 of the 22 where it was neutral. On 6 shifts between two forms of a guest, mostly in heavily doped or implanted samples, r²SCAN's mean miss was 2.55 eV (89%), with every sign right. Most of that miss is from two shifts in SiO₂ between forms of opposite charge, which it made about 2.5 times too large.", "known_error": "In our tests in r²SCAN, a cell about twice as large moved 35 shifts at 16 charged defects by a mean 0.02 eV (1.5% of their mean size) and at most 0.08, and 12 shifts at 6 neutral ones by a mean 0.04 eV (6%) and at most 0.15, at a deep defect in silicon. A cutoff of 600 eV with harder PAW files for the light elements moved 20 shifts by a mean 0.01 eV (0.7%). Like atoms' core levels in the perfect cells differ by up to 0.04 eV, and mostly by under 0.01, so a shift of under 0.1 eV means little. Searching 61 defects again, with three times the random moves, found a lower state at 7 of their 183 stable charges (4%).", "notes": ["A list of an atom's neighbours stops at twelve or fourteen, and may skip mere contacts, so more atoms can lie within its range of lengths.", "In our tests on a few gas molecules, the frozen core of this PAW file for S made S 2p shifts about 6% larger than all-electron ΔSCF's in PySCF."], "lines": [{"line": "S 2p", "atom": "S2", "which": "the defect's own S", "neighbours_in_r²SCAN": "5 Zn at 2.28 to 2.40 Å", "Bader_charge_in_r²SCAN_e": -0.95, "against": "the line of S_O(0) in the same crystal", "shift_eV": {"r²SCAN": 1.26, "HSE06": 1.33, "PBEsol": 1.2}, "agreement_between_methods": "The three methods agree on the sign. They span 0.13 eV, or 10% of their mean size.", "parts_in_r²SCAN_eV": {"initial_state": 1.38, "screening": -0.12}, "alignment_and_images_included_in_r²SCAN_eV": 0.78, "reference_sites_in_r²SCAN": [{"neighbours": "4 Zn at 2.24 to 2.25 Å", "Bader_charge_e": -0.98}]}, {"line": "Zn 2p", "atom": "Zn1", "which": "part of the defect itself, on no site of Zn's own or sharing one", "neighbours_in_r²SCAN": "5 O at 2.01 to 2.51 Å, 1 S at 2.40 Å and 6 Zn at 2.46 to 2.69 Å", "Bader_charge_in_r²SCAN_e": 1.17, "against": "the line of Zn in the perfect crystal", "shift_eV": {"r²SCAN": 2.22, "HSE06": 2.28, "PBEsol": 2.04}, "agreement_between_methods": "The three methods agree on the sign. They span 0.24 eV, or 11% of their mean size.", "parts_in_r²SCAN_eV": {"initial_state": 2.62, "screening": -0.4}, "alignment_and_images_included_in_r²SCAN_eV": 0.86, "reference_sites_in_r²SCAN": [{"neighbours": "4 O at 1.97 to 1.98 Å", "Bader_charge_e": 1.27}]}, {"line": "O 1s", "atom": "O3", "which": "of the O at and around the defect, the one with the largest initial-state shift, which is on or near a site of its own, 2.0 Å from the nearest part of the defect", "neighbours_in_r²SCAN": "5 Zn at 2.01 to 2.13 Å", "Bader_charge_in_r²SCAN_e": -1.28, "against": "the line of O in the perfect crystal", "shift_eV": {"r²SCAN": 1.18, "HSE06": 1.27, "PBEsol": 1.1}, "agreement_between_methods": "The three methods agree on the sign. They span 0.17 eV, or 14% of their mean size.", "parts_in_r²SCAN_eV": {"initial_state": 1.4, "screening": -0.22}, "alignment_and_images_included_in_r²SCAN_eV": 0.83, "reference_sites_in_r²SCAN": [{"neighbours": "4 Zn at 1.97 to 1.98 Å", "Bader_charge_e": -1.27}]}], "structure_in_r²SCAN": {"shape": "One Zn lies between the sites, with 5 O at 2.01 to 2.51 Å, 1 S at 2.40 Å and 6 Zn at 2.46 to 2.69 Å. One S lies on a 4-fold site of O, with 5 Zn at 2.28 to 2.40 Å. Those two atoms are 2.40 Å apart.", "largest_force_eV_per_Å": 0.03, "triplet_above_the_closed_shell_at_this_structure_and_k_point_eV": 2.02, "nearest_and_most_shifted_atoms": {"columns": "atom, x, y and z (Å from the defect's middle), Bader charge (e), and initial-state shift (eV; O 1s, S 2p and Zn 2p) from its own site in the perfect crystal, or for one of the defect's own atoms from its reference", "rows": ["Zn1 0.765 -0.441 0.814 +1.17 +2.62", "S2 -0.765 0.441 -0.814 -0.95 +1.38", "O3 2.324 -1.349 1.693 -1.28 +1.40", "O4 0.857 1.344 1.791 -1.28 +1.35", "O5 -0.734 -1.419 1.786 -1.28 +1.34", "Zn6 -2.638 1.521 -0.096 +1.21 +1.23", "Zn7 -0.792 0.462 -3.115 +1.22 +1.22", "Zn8 1.077 1.760 -0.261 +1.17 +2.07", "Zn9 -0.978 -1.817 -0.268 +1.17 +2.07", "Zn10 2.609 -1.509 -0.412 +1.25 +1.62", "O11 2.462 0.449 -0.789 -1.27 +1.18", "O12 0.847 -2.366 -0.793 -1.27 +1.17", "Zn13 -0.945 0.546 2.523 +1.26 +1.44", "Zn14 2.576 0.524 2.551 +1.26 +1.22", "Zn15 0.827 -2.507 2.541 +1.26 +1.21", "O16 -0.818 -1.452 -3.498 -1.27 +0.70"]}, "references": {"S_O(0)": "One S lies on a 4-fold site of O, with 4 Zn at 2.24 to 2.25 Å."}, "primitive_cell_Å": ["3.2354 0.0000 0.0000", "-1.6177 2.8020 0.0000", "0.0000 0.0000 5.2115"], "supercell_matrix": [[2, 4, -1], [1, -3, -1], [-4, -3, -1]], "nearest_image_Å": 12.4}, "run_times": ["r²SCAN relaxation in VASP, with core levels and a triplet's single point, 2 runs (140 to 141 atoms): 493 to 583 s each on 16 vCPUs (AMD EPYC, Intel Xeon).", "r²SCAN relaxation of the perfect cell in VASP, with core levels (140 atoms): 606 s on 16 vCPUs (AMD EPYC).", "r²SCAN single point in VASP, and its Bader charges in critic2, 3 runs (140 to 141 atoms): 498 to 575 s each on 16 vCPUs (AMD EPYC).", "r²SCAN single points without a core hole and with each, in VASP, from a semilocal warm-up, 4 runs (140 to 141 atoms): 648 to 1,717 s each on 16 vCPUs (AMD EPYC).", "HSE06 single point without a core hole, in VASP, from a semilocal warm-up, 3 runs (140 to 141 atoms): 999 to 1,568 s each on 16 vCPUs (AMD EPYC, Intel Xeon).", "HSE06 single point with a core hole, in VASP, from a semilocal warm-up, 6 runs (140 to 141 atoms): 1,057 to 1,996 s each on 16 vCPUs (AMD EPYC, Intel Xeon).", "PBEsol single points without a core hole and with each, in VASP, from a semilocal warm-up, 4 runs (140 to 141 atoms): 481 to 560 s each on 16 vCPUs (AMD EPYC).", "PBEsol single point without a core hole, in VASP, from a semilocal warm-up (140 atoms): 241 s on 16 vCPUs (AMD EPYC)."]}